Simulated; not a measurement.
{"formula": "BiScS3", "space_group": "R3c", "property": "barrier to an ion's migration", "of": {"ion": "Sc", "charge": 3, "mechanism": "vacancy", "path": "the easiest"}, "method": {"name": "HSE06 in a supercell, on paths from nudged elastic bands in the learned potential PET-MAD", "program": "The DFT code, with UPET 0.3.1 and ASE 3.30 for the paths", "known_error": "In our tests on 21 barriers of charged defects in insulators, nearly all of them vacancies, HSE06 missed the measured one by 0.16 eV on average and was too low in 17, where r²SCAN missed by 0.13 eV; none of those had a charge of over 2, for which supercells err more."}, "notes": ["The barrier is the least energy, above the lowest form of one isolated vacancy, at which the hops that were found join into an endless path. The energy to make the vacancy, its binding to other defects, and zero-point motion are left out.", "The potential's own figures and the size corrections come from structures that the learned potential PET-MAD relaxed and DFT didn't. The potential was trained on r²SCAN, and has no notion of charge.", "Each energy has its own size correction, for the strain between the defect and its periodic copies, which the potential finds in a cell of 320 atoms. By a sum over point charges, the charge's interaction with its copies makes the barrier too high by about 3.7 eV divided by the static permittivity, which wasn't calculated.", "HSE06 samples the supercell's whole zone with one special k-point.", "The search follows a limited number of forms and hops, and can miss a lower path.", "Fixed settings of the search for hops, unless a run says otherwise: BFGS relaxes the defect's forms to 0.015 eV/Å or for 150 steps, whichever comes first. Each hop is first relaxed halfway along, in up to 5 of the roomiest ways past the atoms in between. Only hops that may bear on a barrier, and a few more, get a band, by one of those ways. Another way gets one only if its middle lies below that band's top, so a lower way can be missed. A band starts with 5 to 9 images between its ends, and has springs of 1 eV/Å² and the improved tangent. FIRE moves it to 0.3 eV/Å or for 25 steps, and then, with its top image climbing and looser limits for the others, to 0.04 eV/Å or for 80 steps. A band that passes a resting place is split there. A top image that hasn't settled is then moved on its own, by BFGS. A hop is given up if its ends relax to other places, if over 0.12 eV/Å is left on its top image, or if an atom jumps over 2.2 Å between images. In a larger cell BFGS relaxes each form and saddle to 0.01 eV/Å or for 110 steps, with a saddle kept from moving along its unstable mode, or along its band if none is found. It counts as lost there if its fastest atom's distance to one of its 4 nearest neighbours changes by over 0.3 Å. Any band still running 120 minutes into the search is stopped, and so is any relaxation at 180 minutes.", "Fixed settings of the denser bands in PET-MAD: up to 12 hops that still have no saddle, and may decide the easiest path or the barrier that was asked for, get such bands from two starts, and keep the lower. Those have 7 to 35 images between their ends, whatever number the run has set, and springs of 5 eV/Å². FIRE moves them whole for up to 250 steps, and only then do their top images climb, by BFGS. They are given up 220 minutes into the search, and in this potential the search's other two limits on time are 180 minutes longer than usual.", "Fixed settings of DFT's correction of a hop: it takes up to 10 quasi-Newton steps, which start from the potential's force constants and move no atom over 0.2 Å. They end once the next is predicted to change the energy by under 0.02 eV, or 0.06 after the last that is allowed, and that change is added. A saddle whose first forces reach 0.15 eV/Å (rms) is also tested by a step off it, if any step is left. HSE06 takes its own such steps after the semilocal functional's, from that one's geometry and force constants wherever it has settled the cell.", "The values leave out spin–orbit coupling.", "The remaining notes are on the crystal's structure and ground state.", "Without spin–orbit coupling, the gap in r²SCAN of a compound of Pb, Bi or Po can be far wider than the real one, as it is in PbTe and Bi₂Te₃.", "With spin–orbit coupling a gap in r²SCAN is usually too narrow, so it needn't be nearer the real one than the gap without."], "caution": "Some of these results are doubtful; see the notes after them.", "values": {"barrier_by_its_own_sites_alone_eV": 2.36, "path_crosses_the_crystal": "in the ab plane", "hops_calculated_in_DFT": [{"between": "two Sc sites", "length_Å": 6.83, "direction": "along a", "saddle_above_the_lowest_form_eV": 2.36}, {"between": "two Sc sites", "length_Å": 4.94, "direction": "along ⟨2 −2 1⟩", "saddle_above_the_lowest_form_eV": 2.58}], "neighbours_of_the_moving_ion": {"at_the_limiting_saddle": "4 S at 2.39 to 2.64 Å, 1 more S at 3.08 Å and 2 Bi at 3.18 to 3.46 Å", "nearest_other_atom_there": "S at 3.41 Å", "nearest_S_there_had_they_not_moved": "1.92 to 3.40 Å", "nearest_S_when_it_is_on_its_lattice_site": "6 at 2.56 to 2.63 Å"}, "size_correction_in_the_barrier_eV": -0.07, "by_the_learned_potential_alone": {"barrier_by_its_own_sites_alone_eV": 2.4, "energies_along_the_limiting_hop_without_size_correction_eV": [0.0, 1.18, 0.74, 0.19, 0.08, 0.02, 0.39, 1.06, 1.64, 1.88, 2.18, 2.35, 2.19, 2.23, 2.37, 2.33, 2.2, 2.1, 1.98, 1.94, 2.03, 2.17, 2.36, 2.47, 2.39, 2.19, 1.93, 1.74, 1.47, 0.97, 0.36, 0.05, 0.01, 0.1, 0.22, 1.09, 0.0], "limiting_hop_bows_by_Å": 1.9}}, "structure": {"cell": {"a": 6.83, "c": 17.834}, "sites": [["Bi", "6a", 0, 0, 0], ["Sc", "6a", 0, 0, 0.1996], ["S", "18b", 0.0614, 0.3481, 0.2727]], "relaxed_in": "r²SCAN", "starting_structure": "a calculated one, made by putting other elements into a structure from the Materials Project or the Crystallography Open Database and relaxing it with the learned potential PET-OMat"}, "ground_state": {"method": "r²SCAN", "program": "dft", "energy_above_hull_meV_per_atom": 38, "magnetic_order": "none"}, "notes_on_the_results": {"notes": ["Only hops between Sc's own sites were tried, and the limiting one is 6.83 Å long, while Bi has like sites 3.56 Å from them. A path by way of those is probably lower, so this needn't be Sc's real barrier. In three zinc-blende alloys, an ion's barrier by such long hops was 1.7 to 2.3 times that by short ones, at a composition where it had most of the sites.", "The supercell has 80 atoms and repeats every 13.7 Å, with the crystal's lattice held. The vacancy is made by removing Sc³⁺, against a uniform background charge, so no polaron goes with it. A real vacancy may take a lower charge than that. The lattice is r²SCAN's, and HSE06's own could give another barrier. The potential has no notion of charge, so its own energies may be those of another charge.", "In the potential, and before any correction for the cell's size, the limiting hop has a resting place on the way, 2.44 eV below the saddle.", "For comparison, r²SCAN by the DFT code puts the limiting saddle 2.43 eV above the same form of the vacancy, with the same correction for the cell's size, where HSE06 has 2.36.", "On the vacancy as r²SCAN had relaxed it, HSE06 found forces of 0.11 eV/Å (rms), and took 1 step, which moved atoms by up to 0.04 Å. On the saddle as r²SCAN had relaxed it, HSE06 found forces of 0.12 eV/Å (rms), and took 1 step, which moved atoms by up to 0.05 Å.", "Of 3 candidate hops, the potential has a finished band for each. With no correction for the cell's size, it has the limiting hop's top at 2.47 eV. The lowest hop that this calculation left to the potential is one of 7.13 Å along ⟨−1 1 1⟩, with its top at 3.17 eV.", "The limiting hop has another hump, at 2.37 eV in the potential, which DFT didn't calculate, so the barrier may be higher.", "HSE06's barrier was sought only for the easiest path. In the semilocal functional, the easiest path takes 2.43 eV, and joining hops into one network in all three directions takes 2.55 eV, by a calculation that rests partly on structures which only the potential relaxed. The 2.55 eV is by Sc's own sites alone, and a path by way of Bi's is probably lower.", "In the supercell the potential has 2.47 eV for the saddle that limits its own easiest path, and on the same structures, with no atom moved, a second potential, PET-OMat, has 2.43 eV."]}, "run_times": {"this_property": ["HSE06 single point, 7 runs: from 10 s (10 atoms, 3×3×3 k-mesh) to 1.7 min (79 atoms, 1 k-point, charged cell) on 16 vCPUs, summing to 9.0 min.", "The learned potential PET-MAD, relaxations and nudged elastic bands for a vacancy's hops, then single points of the smaller cell in PET-OMat (79 atoms, at least 3 paths, minima and saddles relaxed again with 319 atoms): 54 min on 16 vCPUs (AMD EPYC).", "The learned potential PET-MAD, finite-difference Hessian to precondition DFT's steps, 3 runs (79 atoms): 51 to 63 s each on 4 vCPUs, summing to 2.8 min.", "r²SCAN single point, 6 runs (79 atoms, 1 k-point, charged cell): 26 to 44 s each on 4 vCPUs (AMD EPYC), summing to 3.3 min.", "Together these used 17 vCPU-hours."]}}